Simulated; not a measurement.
{"formula": "Ca3NpO6", "space_group": "R-3", "property": "Mössbauer parameters", "of": {"nucleus": "237Np"}, "method": {"name": "r²SCAN", "program": "dft", "known_error": "In our tests its isomer shifts missed 6 measured ones by 6 mm/s on average, of a range of 92."}, "notes": ["The parameters are for atoms at rest. They are calculated with harder PAW data than usual. Velocities are for the γ ray of 59.54 keV. They are calculated without the U, on the structure and in the magnetic order that r²SCAN+U gave. The coupling is eQVzz, for the ground level's tabulated quadrupole moment Q of +3886 mb (Stone, IAEA, INDC(NDS)-0833, 2021). A site's number counts its element's sites in the structure's order.", "The isomer shift is against NpAl₂, from the density at the nucleus by a straight line that is fitted to the measured shifts of 6 sites. So few sites, of which only one is in a metal, make the known error itself unsure. The one of Np(VI) was missed by 16 mm/s when it was left out of the fit. We haven't compared this nucleus's calculated couplings with measured ones.", "Spin–orbit coupling is left out, which can move the gradients at and beside Np. In our tests it moved some heavy elements' by next to nothing, and Bi's in Bi₂Se₃ by over half.", "The gradients are those of the magnetic state, whose order, uneven filling of the orbitals or slight distortion can give a site a gradient or an asymmetry that the structure's symmetry forbids.", "The remaining notes are on the crystal's structure and ground state.", "The ground state's moments on neptunium are the spins alone, without the orbital moments that spin–orbit coupling brings. The real moments on neptunium, and their order, may be quite different, or they may vanish.", "With spin–orbit coupling a gap in r²SCAN+U is usually too narrow, so it needn't be nearer the real one than the gap without.", "r²SCAN+U can choose the wrong magnetic order, or give one to a crystal that really has none."], "caution": "The crystal's structure or ground state is in some doubt; see the notes after the results.", "values": {"sites": {"Np1": {"isomer_shift_mm_per_s": -64, "quadrupole_coupling_mm_per_s": null}, "Np2": {"isomer_shift_mm_per_s": -62, "quadrupole_coupling_mm_per_s": null}}, "mean_isomer_shift_mm_per_s": -63}, "structure": {"cell": {"a": 9.594, "c": 11.343}, "sites": [["Ca", "18f", 0.0391, 0.2676, 0.21], ["Np", "3a", 0, 0, 0], ["Np", "3b", 0, 0, 0.5], ["O", "18f", 0.0263, 0.181, 0.8875], ["O", "18f", 0.0294, 0.1979, 0.4052]], "relaxed_in": "r²SCAN+U (U = 1 eV on Np)", "starting_structure": "a calculated one from the Alexandria database"}, "ground_state": {"method": "r²SCAN+U", "program": "dft", "energy_above_hull_meV_per_atom": 0, "magnetic_order": "ferrimagnetic", "kind_of_order_is_decided_in_this_method": false}, "notes_on_the_results": {"notes": ["At Np1 the calculation gives a quadrupole coupling eQVzz of −78.42 mm/s, from Vzz = −40.1 along c and η = 0, with Vzz in 10²¹ V/m².", "At Np2 the calculation gives a quadrupole coupling eQVzz of +87.10 mm/s, from Vzz = +44.5 along c and η = 0, with Vzz in 10²¹ V/m².", "No quadrupole coupling is given as a value, since the f shell may be partly filled, and this calculation can't be relied on for which of its orbitals are filled.", "No hyperfine field is given, since at Np it usually comes mostly from the 5f electrons' orbital moment, which needs spin–orbit coupling.", "The remaining notes are on the crystal's structure and ground state.", "The magnetic order is undecided, since the lowest states are too close to rank with confidence. Its opposed Np moments are equal, as in an antiferromagnet, and it counts as ferrimagnetic only because no symmetry relates their sites.", "The electrons with a U may settle in several states, and this is the lowest that a search found in this cell."]}, "run_times": {"this_property": ["r²SCAN single point (20 atoms, 32 k-points, spin-polarised): 42 s on 4 vCPUs (Intel Xeon).", "r²SCAN single point (20 atoms, 128 k-points, spin-polarised): 57 s on 16 vCPUs (Intel Xeon).", "r²SCAN single point with electric field gradients (20 atoms, 128 k-points, spin-polarised, 800 eV cutoff): 1.8 min on 16 vCPUs (Intel Xeon).", "Together these used 47 vCPU-minutes."]}}